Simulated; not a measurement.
{"formula": "HfZrTiNi3PdAs4", "space_group": "Pm", "property": "band gap", "method": {"name": "HSE06, without phonons or spin–orbit coupling, but for the values that name the coupling", "program": "dft", "known_error": "In our tests HSE06 closed several narrow gaps, of up to 0.3 eV, and an optical one of 0.75 eV. A zero can also be false where the real crystal has a lower symmetry."}, "values": {"band_gap_eV": 0.0, "band_gap_with_spin_orbit_eV": 0.0}, "structure": {"cell": {"a": 6.479, "b": 3.787, "c": 7.184, "beta": 90.99}, "sites": [["Hf", "1a", 0, 0, 0], ["Zr", "1a", 0.4941, 0, 0.8497], ["Ti", "1b", 0.9403, 0.5, 0.3757], ["Ni", "1a", 0.0769, 0, 0.6267], ["Ni", "1a", 0.6162, 0, 0.2352], ["Ni", "1b", 0.8319, 0.5, 0.7409], ["Pd", "1b", 0.3192, 0.5, 0.1282], ["As", "1a", 0.2216, 0, 0.3331], ["As", "1a", 0.7125, 0, 0.5476], ["As", "1b", 0.2059, 0.5, 0.7765], ["As", "1b", 0.7142, 0.5, 0.0629]], "relaxed_in": "r²SCAN", "starting_structure": "a calculated one from the Open Quantum Materials Database"}, "ground_state": {"method": "r²SCAN", "program": "dft", "energy_above_hull_meV_per_atom": 39, "band_gap_eV": 0.0, "band_gap_with_spin_orbit_eV": 0.0, "magnetic_order": "none"}, "notes_on_the_results": {"notes": ["The valence and conduction bands overlap, by at least 0.44 eV.", "When HSE06 is made self-consistent with spin–orbit coupling, any gap is still under 0.05 eV."]}, "run_times": {"this_property": ["HSE06 single point with band energies (11 atoms, 105 k-points, bands at 17 k-points): 2.3 min on 16 vCPUs (Intel Xeon).", "HSE06+SOC single point with band energies (11 atoms, 105 k-points, bands at 4 k-points): 9.3 min on 32 vCPUs (Intel Xeon).", "Together these used 5.6 vCPU-hours."]}}